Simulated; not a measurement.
{"material": "amorphous SiO₂/largely crystalline HfO₂ with an oxide layer of 50% Al and 50% Ca, at 3.6×10¹⁴ cations/cm²", "family": "thinner and thicker dipole layers between amorphous silica and largely crystalline hafnia", "design": {"dopant": "Al", "codopant": "Ca", "share": 50, "cations": 4}, "added_cations_1e14_per_cm2": {"Al": 1.81, "Ca": 1.81}, "method": "Learned potentials made this structure. NEP89 quenched the two films, and PET-MAD relaxed them, and then, with every mass set to 25 u, melted the middle of the stack at 5000 K, held it at 3200 K for 4.5 ps, cooled it to 1400 K in 9 ps and then to 100 K, and relaxed it. r²SCAN at 500 eV (PAW, Γ point, dipole correction) then relaxed it for up to 12 steps, towards 0.12 eV/Å. Atoms tagged 0 stayed where the potentials put them, and those tagged 2 moved as one body. The undoped stacks' and crystalline oxides' values were calculated beforehand in the DFT code, with the same PAW files. A threshold shift is the vacuum step of a blank, which is the same stack with a layer of HfO₂, less this stack's. The blank's layer has as many cations as this one. What HSE06 adds to the blank is taken from a blank with eight. No cell was tested for whether bonds still join the silica to the hafnia.", "check_against_measurements": "At this dose the method failed its check. With La, Al and Y, mean shifts from the blank were 0.165 V off, where predicting no shift gives 0.166, though the three came out in the measured order. From the stack with no layer, which wasn't the check's zero, they were 0.05 V off. The measured values were interpolated or scaled from other doses, and the other elements and quantities are unchecked at this one. Measured with Al alone, in other stacks: +40 mV for each 10¹⁴/cm² (Suarez-Segovia et al., IEEE Electron Device Letters), and +0.12 V for 0.56 nm of its oxide (Zheng et al., IEEE Transactions on Electron Devices, 2022). No measured shift was compared for Ca.", "limits": "There is no silicon channel, gate metal or fixed charge, and the layer was put at the interface by hand. The potentials have no explicit long-range electrostatics. PET-MAD's energies favour large dipoles more than r²SCAN's do, so it probably exaggerates differences between layers. The slab's free faces can set its gap. The melt's height is fixed by an assumed volume for each oxide, which the added thickness mostly repeats.", "note": "This is one small glass. Its step scatters from glass to glass by 0.6 to 1.2 V, depending on the layer, so only the mean of many is a prediction. A state's shares are as the DFT code divides it among the atoms, and another division would give other shares.", "zero_of_the_shifts": "The blank only adds HfO₂ to HfO₂, which should shift nothing, yet its vacuum step lies 0.21 ± 0.05 V from that of the stack with no layer, for an unknown cause. So the zero of these shifts is unsure by about that much, and those from the blank were mostly more negative than the measured ones.", "threshold_shift_of_all_cells_V": {"mean": -0.305, "standard_error": 0.076, "cells": 128, "mean_from_the_stack_with_no_layer": -0.091}, "r2SCAN": {"vacuum_step_hafnia_less_silica_eV": -1.602, "slab_gap_eV": 3.733, "highest_filled_state_shares": {"O": 0.95, "Si": 0.04, "Hf": 0.0, "Ca": 0.02, "Al": 0.0}, "lowest_empty_state_shares": {"O": 0.4, "Si": 0.0, "Hf": 0.6, "Ca": 0.0, "Al": 0.0}, "threshold_shift_V": -0.131, "largest_force_left_eV_per_angstrom": 0.755, "dopants": {"Al": {"effective_coordination_number": 3.99, "oxygen_bond_angstrom": 1.767, "share_of_its_oxygens_on_Si": 0.5, "share_of_its_oxygens_on_Hf": 0.5}, "Ca": {"effective_coordination_number": 4.29, "oxygen_bond_angstrom": 2.355, "share_of_its_oxygens_on_Si": 0.73, "share_of_its_oxygens_on_Hf": 0.36}}, "Si_O_Si_bridges": 43, "oxygens_on_one_Si": 10, "O_O_bonds": 0}, "structure_from_the_learned_potentials": {"cell_angstrom": [10.5, 10.5, 27.0], "elements": "O O O O Si O O Si Si Si O O Si O O O O Si Si O O O O O Si Si O Si O O O O O Si Si Si O Si Si Si Si O O O O O O Si O O O O O O O O O O Si Si Si O O Si O O Si O O O Si O O O O O Hf O O Hf O O O O Hf O O O O O O O Hf O Hf O Hf O O Hf O O Hf Hf Hf Hf O Hf Hf O O Hf O O Hf O O O O O O Hf Hf O Hf O O O O O Hf Hf Hf O O Hf O Hf O O Hf O O O Ca O Ca Al O O Al O O", "tags": "101101000001100010010001011001010111111110001101100101011110111010010001211112222122122111112211122211121112211212122121211121121212222212211222111111111", "positions_angstrom": [[2.7, 6.991, 9.817], [8.428, 9.501, 7.178], [1.198, 2.399, 9.409], [9.254, 5.157, 12.035], [6.46, 1.243, 5.702], [7.302, 6.831, 11.758], [7.334, 5.438, 5.419], [0.918, 10.482, 6.216], [5.293, 10.36, 7.947], [8.407, 6.592, 5.877], [3.147, 2.494, 5.785], [7.618, 5.613, 14.072], [6.818, 8.182, 10.91], [2.041, 4.934, 5.755], [6.105, 4.55, 7.669], [6.341, 0.931, 7.294], [5.183, 0.122, 9.537], [0.314, 2.493, 8.029], [7.405, 8.448, 7.874], [1.734, 9.881, 9.919], [0.814, 1.424, 6.939], [8.409, 8.034, 5.047], [5.873, 8.886, 7.485], [4.674, 5.261, 9.891], [0.693, 5.272, 6.623], [5.72, 1.452, 10.337], [5.159, 1.555, 11.84], [3.574, 0.929, 5.83], [9.287, 2.164, 8.422], [5.222, 2.754, 9.474], [3.861, 0.274, 7.306], [3.183, 9.261, 12.159], [2.281, 0.068, 5.318], [0.478, 9.377, 9.002], [8.398, 6.28, 12.888], [0.304, 5.015, 11.679], [5.154, 1.009, 14.498], [1.188, 6.574, 9.383], [8.878, 1.194, 9.669], [3.438, 7.952, 13.164], [1.812, 9.898, 11.547], [7.872, 6.982, 7.37], [10.147, 10.115, 5.268], [5.003, 0.852, 5.032], [7.126, 9.418, 11.844], [0.205, 7.862, 9.504], [0.218, 3.897, 7.288], [4.662, 2.108, 13.371], [1.55, 1.026, 11.816], [9.927, 5.966, 5.852], [1.153, 6.205, 7.851], [5.287, 7.794, 10.384], [7.592, 0.254, 5.042], [2.111, 7.833, 14.062], [3.555, 4.084, 7.796], [7.349, 1.331, 10.106], [3.853, 6.67, 12.143], [3.03, 2.131, 13.592], [0.738, 2.134, 10.935], [6.264, 4.364, 6.037], [4.134, 6.675, 10.509], [9.668, 10.286, 9.37], [0.58, 5.254, 10.095], [4.898, 4.13, 8.709], [9.676, 1.702, 11.015], [6.743, 2.852, 5.587], [3.355, 4.049, 6.17], [0.86, 3.442, 11.916], [0.94, 9.397, 7.42], [4.732, 4.597, 5.482], [8.635, 9.6, 5.569], [7.576, 8.401, 9.468], [4.634, 9.573, 20.152], [5.644, 9.423, 16.672], [10.136, 0.936, 14.279], [3.571, 5.812, 16.341], [9.975, 4.523, 16.198], [7.402, 0.827, 21.912], [2.104, 9.572, 19.946], [0.862, 2.574, 21.535], [7.402, 7.829, 21.924], [8.692, 6.126, 16.426], [7.402, 4.322, 21.918], [4.959, 4.328, 21.961], [4.55, 0.714, 16.333], [4.959, 7.822, 21.963], [4.638, 2.576, 20.147], [8.34, 7.904, 18.276], [8.572, 0.832, 18.274], [8.574, 4.344, 18.355], [3.294, 4.351, 18.377], [3.196, 9.658, 16.226], [6.107, 2.574, 21.541], [9.881, 9.573, 20.155], [1.12, 2.311, 14.001], [9.399, 7.512, 13.446], [7.51, 2.643, 17.821], [4.96, 0.826, 21.963], [7.353, 6.082, 19.963], [6.106, 9.573, 21.544], [0.658, 6.333, 16.212], [3.24, 7.808, 18.144], [10.01, 0.764, 16.357], [0.857, 6.074, 21.537], [2.096, 2.471, 17.781], [1.9, 9.59, 17.819], [0.76, 0.827, 18.045], [3.519, 7.824, 20.432], [6.102, 6.075, 21.544], [0.88, 4.202, 17.622], [6.181, 1.172, 17.486], [8.766, 7.826, 20.446], [0.55, 9.132, 12.215], [7.352, 9.575, 19.959], [7.308, 5.974, 17.845], [4.636, 6.076, 20.144], [10.214, 4.328, 21.966], [8.931, 2.645, 16.38], [2.156, 7.827, 21.91], [8.563, 9.622, 16.253], [9.882, 6.077, 20.151], [1.978, 6.063, 17.76], [7.267, 9.766, 17.761], [0.268, 4.024, 14.505], [3.522, 4.325, 20.429], [3.32, 0.766, 18.272], [5.226, 3.558, 13.627], [2.109, 2.576, 19.946], [4.652, 7.844, 14.242], [2.156, 4.321, 21.903], [4.332, 7.867, 16.268], [3.524, 0.824, 20.43], [8.77, 4.326, 20.444], [10.215, 0.825, 21.964], [9.885, 2.578, 20.152], [0.861, 9.572, 21.536], [1.26, 1.972, 15.966], [8.772, 0.825, 20.441], [2.155, 0.822, 21.9], [1.142, 6.123, 12.415], [9.865, 7.856, 16.769], [2.106, 6.08, 19.95], [10.213, 7.822, 21.968], [7.358, 2.58, 19.957], [5.553, 5.62, 13.49], [6.127, 4.214, 17.374], [8.905, 9.921, 12.972], [4.395, 4.315, 16.963], [0.694, 7.821, 18.247], [3.798, 2.692, 16.543], [0.645, 7.597, 13.148], [5.857, 6.959, 17.112], [0.543, 9.445, 16.26]]}, "structure_after_r2SCAN": {"cell_angstrom": [10.5, 10.5, 27.0], "elements": "O O O O Si O O Si Si Si O O Si O O O O Si Si O O O O O Si Si O Si O O O O O Si Si Si O Si Si Si Si O O O O O O Si O O O O O O O O O O Si Si Si O O Si O O Si O O O Si O O O O O Hf O O Hf O O O O Hf O O O O O O O Hf O Hf O Hf O O Hf O O Hf Hf Hf Hf O Hf Hf O O Hf O O Hf O O O O O O Hf Hf O Hf O O O O O Hf Hf Hf O O Hf O Hf O O Hf O O O Ca O Ca Al O O Al O O", "tags": "101101000001100010010001011001010111111110001101100101011110111010010001211112222122122111112211122211121112211212122121211121121212222212211222111111111", "positions_angstrom": [[2.693, 6.902, 9.798], [8.428, 9.501, 7.178], [1.247, 2.463, 9.365], [9.283, 5.219, 12.473], [6.46, 1.243, 5.702], [7.399, 6.807, 11.753], [7.334, 5.438, 5.419], [0.918, 10.482, 6.216], [5.293, 10.36, 7.947], [8.407, 6.592, 5.877], [3.147, 2.494, 5.785], [7.479, 6.349, 14.336], [6.902, 8.182, 10.934], [2.041, 4.934, 5.755], [6.105, 4.55, 7.669], [6.341, 0.931, 7.294], [5.208, 0.12, 9.535], [0.314, 2.493, 8.029], [7.405, 8.448, 7.874], [1.859, 9.947, 9.848], [0.814, 1.424, 6.939], [8.409, 8.034, 5.047], [5.873, 8.886, 7.485], [4.695, 5.241, 9.912], [0.693, 5.272, 6.623], [5.858, 1.46, 10.21], [5.51, 1.672, 11.73], [3.574, 0.929, 5.83], [9.287, 2.164, 8.422], [5.271, 2.733, 9.387], [3.861, 0.274, 7.306], [3.297, 9.366, 12.106], [2.281, 0.068, 5.318], [0.573, 9.385, 9.006], [8.42, 6.527, 13.055], [0.233, 5.085, 11.747], [6.16, 1.128, 14.186], [1.143, 6.538, 9.4], [8.98, 1.158, 9.657], [3.514, 8.045, 13.111], [1.96, 10.048, 11.467], [7.872, 6.982, 7.37], [10.147, 10.115, 5.268], [5.003, 0.852, 5.032], [7.285, 9.38, 11.896], [0.271, 7.896, 9.548], [0.218, 3.897, 7.288], [5.292, 2.179, 13.273], [1.821, 1.212, 11.705], [9.927, 5.966, 5.852], [1.153, 6.205, 7.851], [5.346, 7.763, 10.433], [7.592, 0.254, 5.042], [2.114, 7.955, 13.911], [3.555, 4.084, 7.796], [7.447, 1.243, 10.0], [3.812, 6.704, 12.116], [3.696, 1.986, 13.543], [0.806, 2.22, 10.889], [6.264, 4.364, 6.037], [4.145, 6.674, 10.494], [9.766, 10.28, 9.348], [0.317, 5.309, 10.116], [4.898, 4.13, 8.709], [9.781, 1.696, 10.998], [6.743, 2.852, 5.587], [3.355, 4.049, 6.17], [0.902, 3.529, 11.854], [0.94, 9.397, 7.42], [4.732, 4.597, 5.482], [8.635, 9.6, 5.569], [7.595, 8.416, 9.467], [5.998, 9.519, 19.806], [7.037, 9.478, 15.788], [10.956, 0.934, 14.193], [5.058, 5.829, 15.962], [11.248, 4.384, 16.165], [8.767, 0.773, 21.566], [3.469, 9.517, 19.6], [2.227, 2.519, 21.188], [8.766, 7.775, 21.578], [9.965, 6.03, 16.034], [8.766, 4.268, 21.572], [6.323, 4.273, 21.614], [5.791, 0.672, 16.049], [6.323, 7.767, 21.617], [6.002, 2.521, 19.801], [9.864, 7.785, 17.938], [9.809, 0.705, 17.925], [9.834, 4.322, 18.013], [4.692, 4.341, 18.006], [4.492, 9.584, 15.997], [7.472, 2.52, 21.195], [11.245, 9.519, 19.809], [1.795, 2.346, 13.776], [9.529, 7.718, 13.345], [8.65, 2.565, 17.532], [6.324, 0.772, 21.617], [8.718, 6.028, 19.617], [7.47, 9.519, 21.198], [1.994, 6.136, 16.026], [4.657, 7.764, 17.804], [11.123, 0.723, 16.238], [2.221, 6.02, 21.191], [3.325, 2.456, 17.481], [3.177, 9.577, 17.552], [2.076, 0.814, 17.819], [4.883, 7.77, 20.086], [7.466, 6.02, 21.198], [2.206, 4.204, 17.603], [7.405, 1.005, 17.219], [10.13, 7.771, 20.099], [0.636, 9.37, 12.095], [8.716, 9.521, 19.613], [8.591, 5.984, 17.464], [6.0, 6.022, 19.798], [11.579, 4.273, 21.619], [9.99, 2.604, 16.126], [3.52, 7.773, 21.564], [9.766, 9.472, 15.88], [11.246, 6.023, 19.805], [3.375, 6.018, 17.479], [8.435, 9.461, 17.324], [1.132, 4.126, 14.292], [4.886, 4.271, 20.083], [4.627, 0.737, 17.941], [5.767, 3.657, 13.571], [3.473, 2.522, 19.6], [4.827, 7.927, 14.041], [3.52, 4.267, 21.557], [5.723, 7.915, 15.983], [4.888, 0.77, 20.083], [10.134, 4.272, 20.098], [11.58, 0.771, 21.617], [11.249, 2.523, 19.805], [2.225, 9.517, 21.19], [2.101, 2.242, 15.809], [10.137, 0.771, 20.095], [3.52, 0.768, 21.554], [1.166, 6.264, 12.229], [11.284, 7.754, 16.406], [3.47, 6.026, 19.604], [11.577, 7.768, 21.622], [8.722, 2.526, 19.611], [5.574, 5.745, 13.364], [7.398, 4.252, 17.01], [8.905, 10.008, 13.305], [5.686, 4.235, 16.507], [2.126, 7.755, 17.894], [4.98, 2.632, 16.205], [0.716, 7.787, 12.862], [7.376, 7.578, 17.326], [1.76, 9.505, 16.095]]}, "run_times": ["melt and quench of 2 cells with the learned potential PET-MAD, 64 runs (153 atoms): 3,004 to 7,152 s each on 4 vCPUs (AMD EPYC).", "r²SCAN relaxation, 128 runs (153 atoms): 80 to 699 s each on 16 vCPUs (AMD EPYC, Intel Xeon).", "HSE06 single point, 4 runs (153 atoms): 375 to 753 s each on 16 vCPUs (AMD EPYC, Intel Xeon)."]}